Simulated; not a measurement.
{"material": "amorphous Ge₁₃Se₅₁Te₃₆", "family": "infrared chalcogenide glasses", "design": {"base": "Se", "second": "Te", "second_percent": 36, "third": "Ge", "third_percent": 13, "fourth": null, "fourth_percent": 0}, "nominal_atomic_percent": {"Ge": 13.0, "Se": 51.0, "Te": 36.0}, "method": "One cell of this glass, which learned potentials quenched from the melt and DFT then relaxed. One cell's values scatter about the glass's. The melts were cooled under a load, which was chosen to bring six trial glasses near their measured densities. So fast a quench leaves more disorder than a real glass has, and the composition may really crystallise or unmix. VASP then calculated the cells in r²SCAN+rVV10 at one k-point, without spin. A cell counts as relaxed if no force is over 0.15 eV/Å. A learned potential proposes how the ions follow a strain or a field, and directions in which it slides are pinned. That can leave one cell's modulus a fifth too high. The moduli are Voigt's averages, an upper bound. Neighbours are counted within 0.4 Å of the sum of their covalent radii but not across four-membered rings, and their means are over the atoms. The mean bond length averages each kind of bond's median. The formation energy is from the elements' crystals and molecules, whose runs had their own cutoff and k-meshes, with no correction. The electrons' responses are plain r²SCAN's. The spectrum is of independent electrons on a finer mesh, with the empty bands raised by HSE06's shift. Tauc's line is fitted where α is 100,000 to 400,000 per cm. The index is at 1550 nm, from that spectrum alone. The index leaves out the defects' absorption, below the Tauc gap or under 0.25 eV in r²SCAN. A nearly gapless cell's index can be a fifth from the others'.", "check_against_measurements": {"summary": "Against measurements on chalcogenide films and glasses, this method's mean error, and its root-mean-square error in a change, were: density 3% low and 4% (32 cases, and 1 with no value); Young's modulus 14% low and 20% (32 cases); index 7% high and 11% (18 cases); dielectric constant κ 4% high and 24% (8 cases, and 2 with no value); Tauc gap 22% low and 29% (27 cases). Over amorphous materials of all sorts, they were 1% high and 2% for 50 bond lengths, and 1% high and 13% for 53 coordination numbers. Between like materials the Tauc gap did no better than predicting no change. There were too few cases to judge dielectric constant κ. No formation energy or thermal conductivity was compared.", "properties": {"density": {"bar": "met", "least_change_taken_as_resolved": "10%"}, "Young's modulus": {"bar": "missed, with an error in a change of 20%, against a bar of 13% and 44% for predicting no change", "least_change_taken_as_resolved": "22%"}, "refractive index": {"bar": "missed, with an error in a change of 11%, against a bar of 3.5% and 22% for predicting no change", "least_change_taken_as_resolved": "13%"}, "mean bond length": {"bar": "missed, with an error in a change of 2.7% among films, against a bar of 2% and 22% for predicting no change", "least_change_taken_as_resolved": "4%"}, "mean coordination number": {"bar": "missed, with an error in a change of 13% (15% among films), against a bar of 10% and 69% for predicting no change", "least_change_taken_as_resolved": "17%"}}, "failed": {"Tauc gap, between like materials": "an error in a change of 29%, against a bar of 9% and 24% for predicting no change"}}, "atoms_in_the_cell": {"Ge": 13, "Se": 51, "Te": 36}, "density_g_per_cm3": 4.76, "youngs_modulus_gpa": 14.672, "mean_coordination": 2.3, "mean_bond_length_angstrom": 2.525, "formation_energy_ev_per_atom": -0.003, "static_dielectric_constant": 14.132, "refractive_index": 3.225, "tauc_gap_ev": 1.114, "bulk_modulus_gpa": 12.263, "shear_modulus_gpa": 5.64, "electronic_dielectric_constant": 9.62, "hse06_gap_between_levels_at_gamma_ev": 0.804, "failures": [], "structure_from_the_learned_potential": {"cubic_cell_side_angstrom": 14.786, "positions_angstrom": {"Ge": [[7.841, 3.373, 14.714], [2.139, 14.739, 12.764], [2.012, 5.682, 14.475], [5.437, 5.483, 13.232], [6.279, 13.913, 4.05], [11.158, 3.288, 0.8], [1.387, 10.9, 3.505], [0.471, 1.55, 9.797], [6.484, 5.573, 5.961], [6.978, 8.675, 4.33], [0.431, 12.852, 5.652], [7.698, 6.971, 1.02], [1.894, 8.861, 1.209]], "Se": [[1.53, 13.264, 7.71], [1.482, 1.783, 3.603], [7.223, 4.763, 1.8], [3.342, 9.695, 2.897], [3.755, 1.202, 11.566], [3.814, 11.195, 8.395], [7.735, 0.248, 8.309], [4.447, 5.881, 11.13], [9.4, 11.875, 8.62], [6.927, 3.251, 5.681], [7.212, 7.059, 13.481], [9.706, 0.853, 11.584], [7.015, 6.404, 8.175], [11.029, 8.877, 5.07], [11.622, 11.394, 8.093], [0.314, 10.481, 5.597], [1.734, 7.306, 12.742], [14.78, 10.184, 1.746], [7.661, 0.045, 10.812], [5.393, 1.21, 3.095], [3.044, 8.891, 13.882], [3.313, 11.789, 14.734], [4.292, 9.332, 9.717], [6.397, 12.546, 2.138], [11.781, 11.283, 2.857], [6.259, 3.257, 12.971], [1.667, 3.515, 10.349], [0.9, 3.689, 13.945], [11.213, 13.842, 11.32], [8.297, 9.799, 8.515], [4.438, 6.146, 4.965], [0.078, 0.012, 11.567], [9.78, 2.763, 2.685], [13.246, 14.174, 5.417], [12.216, 5.378, 4.238], [6.302, 8.624, 2.014], [1.441, 4.064, 3.121], [1.629, 13.251, 3.624], [2.847, 12.418, 12.486], [8.152, 14.492, 5.279], [4.201, 5.385, 0.466], [9.859, 4.118, 13.766], [4.566, 12.822, 5.34], [12.294, 3.311, 10.779], [12.185, 1.338, 14.736], [8.239, 6.7, 4.765], [1.933, 0.558, 0.199], [1.03, 6.694, 1.614], [8.109, 10.656, 4.909], [10.77, 4.81, 9.806], [9.976, 7.558, 1.369]], "Te": [[6.402, 14.547, 13.594], [10.476, 0.315, 3.567], [8.022, 0.927, 0.823], [13.66, 4.248, 6.104], [3.645, 1.645, 4.924], [13.379, 7.829, 7.811], [12.961, 8.296, 10.494], [13.053, 0.53, 2.205], [12.835, 1.7, 8.843], [4.35, 13.881, 10.092], [10.814, 12.811, 13.714], [1.414, 5.21, 5.559], [6.482, 4.668, 9.909], [1.935, 6.888, 8.22], [12.803, 8.431, 14.021], [6.097, 11.317, 6.766], [9.238, 2.833, 8.887], [8.033, 9.006, 10.922], [4.15, 13.914, 1.19], [13.057, 7.752, 3.954], [13.542, 12.77, 14.529], [4.923, 8.647, 5.938], [12.892, 5.129, 1.323], [14.305, 10.552, 13.064], [10.744, 7.362, 7.089], [11.331, 12.488, 5.026], [9.406, 11.856, 1.708], [0.064, 5.341, 9.444], [13.565, 5.018, 13.392], [9.398, 3.444, 6.212], [10.25, 9.729, 14.698], [5.779, 10.416, 11.58], [7.673, 12.124, 13.659], [12.92, 11.106, 10.328], [1.821, 0.991, 7.626], [5.219, 0.876, 8.135]]}}, "structure_relaxed_by_dft": {"cubic_cell_side_angstrom": 14.943, "positions_angstrom": {"Ge": [[8.057, 3.566, 14.904], [2.174, 0.078, 12.838], [2.254, 5.834, 14.521], [5.715, 5.604, 13.313], [6.347, 14.003, 4.225], [11.458, 3.254, 0.733], [1.244, 10.995, 3.524], [0.332, 1.664, 9.917], [6.496, 5.623, 6.027], [7.029, 8.716, 4.329], [0.373, 13.023, 5.723], [7.829, 7.161, 0.992], [1.921, 8.948, 1.236]], "Se": [[1.635, 13.412, 7.693], [1.54, 1.792, 3.701], [7.355, 4.969, 1.764], [3.303, 9.948, 2.898], [3.784, 1.235, 11.595], [3.989, 11.354, 8.478], [7.716, 14.905, 8.604], [4.548, 5.935, 11.283], [9.76, 12.148, 8.636], [6.842, 3.286, 5.773], [7.537, 7.171, 13.576], [9.588, 0.82, 11.939], [7.078, 6.455, 8.216], [11.128, 8.944, 5.103], [11.965, 11.542, 8.142], [0.265, 10.639, 5.671], [1.835, 7.514, 12.875], [14.842, 10.092, 1.803], [7.702, 14.637, 11.065], [5.508, 1.144, 3.29], [3.111, 9.079, 14.079], [3.161, 12.022, 14.913], [4.372, 9.459, 9.822], [6.285, 12.333, 2.464], [12.02, 11.34, 2.928], [6.533, 3.351, 13.109], [1.494, 3.712, 10.116], [1.265, 3.791, 13.89], [11.334, 14.251, 11.58], [8.615, 10.086, 8.598], [4.499, 6.223, 4.892], [0.009, 0.299, 11.85], [10.033, 2.893, 2.619], [13.374, 14.36, 5.674], [12.557, 5.429, 4.399], [6.279, 8.653, 2.027], [1.612, 4.129, 3.347], [1.378, 13.362, 3.56], [2.715, 12.656, 12.656], [8.194, 14.381, 5.505], [4.444, 5.581, 0.381], [10.124, 4.173, 13.914], [4.575, 12.864, 5.351], [12.223, 3.445, 10.835], [12.309, 1.144, 0.059], [8.26, 6.7, 4.773], [2.15, 0.706, 0.184], [1.244, 6.706, 1.583], [8.25, 10.637, 4.922], [10.704, 4.832, 9.694], [10.028, 7.834, 1.625]], "Te": [[6.215, 14.926, 14.097], [10.627, 0.186, 3.735], [8.382, 1.299, 1.195], [14.093, 4.32, 6.261], [3.628, 1.41, 5.059], [13.184, 7.982, 7.866], [12.76, 8.379, 10.609], [13.135, 0.48, 2.376], [12.806, 1.665, 9.05], [4.297, 13.951, 10.21], [11.142, 12.719, 13.681], [1.818, 5.214, 5.722], [6.392, 4.671, 9.87], [1.875, 7.071, 8.407], [12.877, 8.494, 13.974], [6.216, 11.354, 6.719], [9.171, 2.796, 9.003], [8.338, 9.276, 10.985], [4.087, 14.139, 1.144], [13.184, 7.801, 3.898], [13.694, 12.711, 14.674], [4.994, 8.794, 5.972], [13.275, 5.006, 1.234], [14.591, 10.582, 13.189], [10.662, 7.259, 6.932], [11.453, 12.639, 4.902], [8.642, 12.336, 1.437], [14.751, 5.479, 9.018], [13.927, 4.865, 13.505], [9.314, 3.21, 6.311], [10.479, 9.719, 14.843], [5.868, 10.322, 11.667], [7.434, 12.5, 13.887], [13.166, 11.166, 10.393], [1.747, 1.003, 7.807], [5.276, 0.765, 8.282]]}}, "run_times": ["melt and quench on a learned NEP in LAMMPS, and an anneal on PET-MAD-S 1.6, 6 runs (100 atoms): 1,336 to 1,431 s each on 4 vCPUs (AMD EPYC).", "r²SCAN+rVV10 relaxation in VASP, 6 runs (100 atoms): 754 to 2,055 s each on 16 vCPUs (AMD EPYC, Intel Xeon).", "r²SCAN response to a field in VASP, 4 runs (100 atoms): 2,480 to 11,367 s each on 16 vCPUs (AMD EPYC, Intel Xeon).", "r²SCAN+rVV10 force constants in VASP, 2 runs (100 atoms): 712 to 726 s each on 16 vCPUs (AMD EPYC, Intel Xeon).", "r²SCAN+rVV10 elastic constants in VASP, 6 runs (100 atoms): 1,032 to 1,551 s each on 16 vCPUs (AMD EPYC, Intel Xeon).", "HSE06 levels in VASP, 4 runs (100 atoms): 237 to 320 s each on 16 vCPUs (AMD EPYC, Intel Xeon).", "r²SCAN optical spectrum in VASP, 4 runs (100 atoms): 794 to 1,422 s each on 16 vCPUs (AMD EPYC)."]}